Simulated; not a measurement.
{"series": "Interstitials at the Lomer edge dislocation in diamond", "what_changes": "the defect", "about": "These values are gathered from the members' own records, and the series may have further members that aren't given here. A pair of members is compared in the methods that have both. The methods disagree on it if two put it in opposite orders, each by more than any stated margin, and it's otherwise too close to tell if one is within that margin. Signs are counted likewise. A percentage is null where the mean size is within the margin. Agreement between methods doesn't show that they're right.", "quantities": [{"quantity": "the binding energy at the best place found, with the Fermi level at mid-gap unless a note says otherwise, in eV (positive for attraction)", "methods_and_checks": ["Plane-wave PAW DFT, on periodic arrays of dislocations 1 to 4 nm apart. r²SCAN relaxed the structures, and the other methods are single points. This kind of calculation missed its small check against measurements. In Si, r²SCAN binds neutral O 44% and neutral B 90% more strongly than measured, and neutral Au 53% more weakly, though measurements average over sites. A weaker check of sites, mostly against images of nitride alloys, passed with 9 of 10: in eight cases in GaN, AlN and diamond (four from one experiment) r²SCAN puts the solute on the observed side of the core, as its size alone would, and in GaN it picks the dislocation that gathers more Al, but not the one that gathers more Mg. Binding energies in other hosts, and the charge levels, are unchecked."], "members": [{"member": "H", "note": "Its record lists doubts.", "r²SCAN": 3.92, "HSE06": 4.01, "dielectric-dependent r²SCAN hybrid": 4.05}, {"member": "He", "note": "Its record lists doubts.", "r²SCAN": 3.51, "HSE06": 3.42, "dielectric-dependent r²SCAN hybrid": 3.51}, {"member": "Li", "note": "Its charge is 0 at the core and +1 in the perfect crystal. Its record lists doubts.", "r²SCAN": 3.68, "HSE06": 3.47, "dielectric-dependent r²SCAN hybrid": 3.67}, {"member": "B", "note": "Its charge is −1 at the core and −1 in the perfect crystal. Its record lists doubts.", "r²SCAN": 7.61, "HSE06": 7.73, "dielectric-dependent r²SCAN hybrid": 7.81}, {"member": "C", "note": "Its record lists doubts.", "r²SCAN": 6.19, "HSE06": 6.23, "dielectric-dependent r²SCAN hybrid": 6.31}, {"member": "N", "note": "Its charge is −1 at the core and 0 in the perfect crystal. Its record lists doubts.", "r²SCAN": 7.37, "HSE06": 7.25, "dielectric-dependent r²SCAN hybrid": 7.33}, {"member": "O", "note": "Its record lists doubts.", "r²SCAN": 7.87, "HSE06": 7.82, "dielectric-dependent r²SCAN hybrid": 7.95}, {"member": "Na", "note": "Its charge is 0 at the core and +1 in the perfect crystal. Its record lists doubts.", "r²SCAN": 10.11, "HSE06": 9.96, "dielectric-dependent r²SCAN hybrid": 10.19}], "agreement": {"margin": 0.03, "all methods": {"on_each_member's_sign": {"agree": 8, "disagree": 0}, "on_each_pair's_order": {"agree": 28, "disagree": 0}}, "HSE06 against r²SCAN": {"on_each_member's_sign": {"agree": 8, "disagree": 0}, "on_each_pair's_order": {"agree": 28, "disagree": 0}, "mean_difference": -0.0462, "mean_absolute_difference_as_percent_of_the_mean_size": 1.7, "mean_absolute_difference_in_changes_between_members_as_percent_of_their_mean_size": 5.1}, "dielectric-dependent r²SCAN hybrid against r²SCAN": {"on_each_member's_sign": {"agree": 8, "disagree": 0}, "on_each_pair's_order": {"agree": 28, "disagree": 0}, "mean_difference": 0.07, "mean_absolute_difference_as_percent_of_the_mean_size": 1.3, "mean_absolute_difference_in_changes_between_members_as_percent_of_their_mean_size": 3.5}}}]}